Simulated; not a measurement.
{"formula": "EuFe4P12", "space_group": "Im-3", "property": "phonon-limited electrical resistivity", "method": {"name": "An attempt at harmonic phonons and their coupling to each spin's electrons by linear response in PBEsol, without spin–orbit coupling, and then at the Boltzmann equation with the spins held as they came out, whose result our own script scales to the converged plasma energies", "program": "dft"}, "notes": ["Magnons and disorder of the spins are left out. They add to the resistivity and mix the two spins' currents, the more so the nearer the ordering temperature is, which isn't calculated here. PBEsol treats the f electrons of Eu as ordinary band electrons, which is wrong where they are nearly localised.", "These numbers are for spins that are held in order, which can itself make directions differ. If the real crystal orders only below 300 K, or not at all, then at 300 K its current isn't polarised, and any disordered moments may scatter more than the phonons do.", "It's in PBEsol since we don't run r²SCAN's linear response on magnets.", "The remaining notes are on the crystal's structure and ground state.", "r²SCAN puts Eu's filled 4f levels too high, which narrows the gap of a compound of divalent Eu or closes it, and its volume can be 5% too small.", "r²SCAN can give a metal moments that are too large, or that the real one lacks, and can choose the wrong order."], "caution": "Some of these results are doubtful; see the notes after them.", "values": {"resistivity_300K_microohm_cm": null}, "structure": {"cell": {"a": 7.79}, "sites": [["Eu", "2a", 0, 0, 0], ["Fe", "8c", 0.25, 0.25, 0.25], ["P", "24g", 0, 0.1496, 0.3527]], "relaxed_in": "r²SCAN", "starting_structure": "a calculated one from the Materials Project"}, "ground_state": {"method": "r²SCAN", "program": "dft", "energy_above_hull_meV_per_atom": 0, "magnetic_order": "ferrimagnetic"}, "notes_on_the_results": {"notes": ["No value is given. It is a semimetal or a poor metal, with a plasma energy of 1.23 eV and 0.74 states per eV per atom in PBEsol for both spins together, whose few or slow carriers depend too much on the functional and the mesh.", "Its Fermi surface has features that are too fine for the mesh. The run's numbers follow all the same. They may be far off.", "The DFT code relaxed the crystal again in PBEsol, starting from the ground state's magnetic order, where its volume is 2.8% smaller. The moments within its atoms' spheres are 11% below the ground state's, and its net moment is 5.65 μB per formula unit, against the ground state's 5.21. Linear response gave its harmonic phonons and their coupling to each spin's electrons, on a mesh that stands for a supercell 13 Å wide.", "With the spins held as they came out, the Boltzmann equation gives a perfect crystal 215 μΩ cm from phonons at 300 K. The mean free path, weighted by the current, is 3.76 nm.", "Carriers, in PBEsol: those of the majority spin have a plasma energy of 0.80 eV and 0.62 states per eV per atom, with λ = 0.39 and λ_tr = 0.40. Those of the minority have a plasma energy of 0.94 eV and 0.12 states per eV per atom, with λ = 0.29 and λ_tr = 0.30. λ_tr counts each collision by how much it turns the current.", "By Ziman's formula, each spin's conductivity goes as its plasma energy squared over λ_tr. If only phonons scatter, and no collision flips a spin, the current's spin polarisation is then −28%.", "By Drude's formula, the resistivity is scaled from the plasma energies on the Fermi surface's mesh to the converged ones. On half as many points along each axis of that mesh, it differs by 13%. For a spin that carries much of the current, the density of states on the mesh for the Fermi surface is 28% below the converged one, so λ is probably about as much too low. The phonons' own mesh wasn't refined."], "on_the_method": {"known_error": "It leaves out magnons and disorder of the spins, and in our tests it gave 0.24 to 0.79 times the measured resistivities of seven magnets that are ordered at 300 K, and Fe's current a polarisation of 21%, against 77% measured in a film (arXiv:2412.20531), but no crystal in those tests has f electrons among its bands. Those runs had passed the checks that this one failed."}}, "run_times": {"this_property": ["PBEsol single point (17 atoms, 32 k-points, spin-polarised): 9 s on 4 vCPUs (AMD EPYC).", "PBEsol single point (17 atoms, 8×8×8 k-mesh, spin-polarised): 12 s on 16 vCPUs (AMD EPYC).", "PBEsol relaxation (17 atoms, 6×6×6 k-mesh, spin-polarised, 5 steps): 11 s on 16 vCPUs (AMD EPYC).", "PBEsol DFPT electron–phonon coupling with its ground state and Boltzmann resistivity (17 atoms, 4×4×4 k-mesh, 2×2×2 q-mesh, 12×12×12 fine k- and q-mesh, spin-polarised): 41 min on 60 vCPUs (Intel Xeon).", "Together these used 41 vCPU-hours."]}}